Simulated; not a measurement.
{"formula": "Rb2RuO2F4", "space_group": "C2/m", "property": "refractive index and optical absorption", "method": {"name": "r²SCAN by independent particles, moved to HSE06's gap, without excitons, local fields, phonons or spin–orbit coupling", "program": "dft"}, "notes": ["If this gap lies between the filled and the empty d levels of Ru, excitations within that shell can absorb light far below it.", "The onsets share the error of HSE06's gap. In our tests on 13 compounds of Ru, Rh or Os without moments, to which it gave under 2.3 eV, HSE06's gap was always wider than the measured one, by 0.35 eV on average.", "Coordinates of k are in the reciprocal axes of the conventional cell.", "The remaining notes are on the crystal's structure and ground state.", "The gap in r²SCAN is typically 20 to 30% too narrow, by our tests."], "caution": "Some of these results are doubtful; see the notes after them.", "values": {"refractive_index_at_long_wavelengths": 1.81, "electronic_permittivity": 3.29, "refractive_index_at_589_nm": 1.87, "refractive_index_at_589_nm_by_polarisation": {"at 40° from c": 1.61, "along b": 1.63, "at 41° from a": 2.3}, "birefringence_at_long_wavelengths": 0.596, "birefringence_at_589_nm": 0.689, "abbe_number": 18, "onset_of_direct_absorption_at_1_per_μm_eV": 3.27, "onset_above_band_gap_eV": 0.15, "onset_of_direct_absorption_at_10_per_μm_eV": 4.91, "direct_absorption_at_589_nm_per_μm": 0, "efficiency_of_an_ideal_solar_cell_0.5_μm_thick_by_direct_absorption_percent": 1.6}, "structure": {"cell": {"a": 10.044, "b": 6.096, "c": 4.77, "beta": 90.79}, "sites": [["Rb", "4i", 0.3395, 0, 0.7041], ["Ru", "2a", 0, 0, 0], ["O", "4i", 0.131, 0, 0.2338], ["F", "8j", 0.0886, 0.2366, 0.7887]], "relaxed_in": "r²SCAN", "starting_structure": "a calculated one from the Alexandria database"}, "ground_state": {"method": "r²SCAN", "program": "dft", "energy_above_hull_meV_per_atom": 0, "magnetic_order": "none"}, "notes_on_the_results": {"notes": ["The shift to HSE06's gap, of 1.68 eV, is probably set by d or f levels. It would then be false for the other transitions, and this spectrum far from the real one.", "Every transition is moved up by 1.68 eV, which makes the least direct gap 3.13 eV, as in HSE06. That is also its band gap, to within 0.02 eV.", "The transition across r²SCAN's least direct gap, at the zone-boundary point k = (0.5, 0.5, −0.5), is forbidden or nearly so: its Kane energy 2|p|²/m is under 0.01 eV. No transition at that point up to 3.0 eV higher has a mean Kane energy of 1 eV.", "Some polarisation reaches 1 per μm at 3.15 eV, but from 3.53 to 4.77 eV none does, and only at 4.83 eV do they all. The first polarisation lies at 4° from a and the last at 12° from a, 8° apart. In between, the strongest absorption falls back to 0.00 per μm, at 3.71 eV.", "Up to 10 eV, the mean ε₂, smoothed by 0.1 eV, has 5 peaks, of which the lowest in energy and the most prominent are 0.36 at 3.4 eV, 15 at 5.2 eV, 1.8 at 7.1 eV and 6.8 at 8.8 eV.", "Sunlight (AM1.5G) offers 1.3 mA/cm² above the band gap of 3.12 eV, of which a film 500 nm thick on a mirror, with no reflection at its front, absorbs 0.6. With only the radiative loss of a perfect absorber with that gap, a film's efficiency would be 1.6%. That is as uncertain as the absorption near the edge.", "The shift exceeds the gap that it corrects, so the strength of the absorption near the edge is uncertain.", "A weaker band lies below the main absorption, and the onset at 1 per μm may be either's."], "on_the_method": {"known_error": "In our test on pyrite, in which so large a shift was set by d levels, this method put the edge of absorption over 1 eV too high."}}, "run_times": {"this_property": ["HSE06 single point with band energies (9 atoms, 105 k-points, bands at 6 k-points): 17 s on 16 vCPUs (Intel Xeon).", "r²SCAN single point with independent-particle optics (9 atoms, 120 k-points, 60-point k-mesh for the optics, 73 bands, k·p interpolation between the k-points): 28 s on 4 vCPUs (Intel Xeon).", "r²SCAN single point with independent-particle optics (9 atoms, 120 k-points, 1 k-point for the optics, 18 empty bands): 11 s on 4 vCPUs (Intel Xeon).", "Together these used 7.1 vCPU-minutes."]}}